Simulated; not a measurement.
{"formula": "YMgGaS4", "space_group": "Imma", "property": "orbital make-up of the electronic states", "method": {"name": "r²SCAN, with Löwdin's projections of the states", "program": "our DFT code", "known_error": "In our tests on 61 crystals, our DFT code and VASP agreed within 0.05 eV on a centre and 1 point on a share nine times in ten, but another choice of orbitals often changes a share by 10 to 60% of itself, and typically moves a centre by 0.1 eV, or by 0.3 for an early metal's d and 0.7 for a metal's p."}, "notes": ["Our DFT code projects the states on free atoms' orbitals, made orthogonal by Löwdin's method, and our own script averages over energy, so counts and shares are approximate.", "A shell's centre is the mean energy of the middle 80% of its filled states, over all its element's atoms, and its marks are the means around their 10% and 90% points. Its count includes its share of the bonds, so a formally empty shell has one too.", "Energies are from the valence-band top, and states are counted down to −17 eV. A shell may have gaps between its marks, so its centre is a mean and needn't be a level. Weight in a distant band can pull a mark far out, and the centre too.", "The shares of the highest filled and the lowest empty state are means over any states that are degenerate with them. Those within 0.3 eV can differ, since a flatter band nearby can outweigh that state.", "The rest of the states lies in shells that aren't named, such as most elements' outer s, or in no orbital, as between the atoms. Most metals' empty p shells aren't projected on, so their neighbours' counts and shares take in part of that weight.", "The d shell of Y is wide enough to take in part of the neighbours' states, so its weight in the filled states can be too high."], "values": {"filled_shells": {"Y 4d": {"electrons_per_atom": 1.8, "centre_eV": null, "lower_mark_eV": null, "upper_mark_eV": -1.0}, "Ga 4s": {"electrons_per_atom": 0.9, "centre_eV": -7.52, "lower_mark_eV": -12.6, "upper_mark_eV": -5.0}, "Ga 4p": {"electrons_per_atom": 1.6, "centre_eV": null, "lower_mark_eV": null, "upper_mark_eV": -2.2}, "S 3p": {"electrons_per_atom": 4.9, "centre_eV": -1.94, "lower_mark_eV": -4.2, "upper_mark_eV": -0.5}}, "shares_within_0.3_eV_of_the_valence_band_top_percent": {"S 3p": 96, "Y 4d": 1, "the rest": 2}, "shares_within_0.3_eV_of_the_conduction_band_bottom_percent": {"Y 4d": 46, "Ga 4s": 28, "S 3p": 10, "Ga 4p": 1, "the rest": 15}, "shares_of_the_highest_filled_state_percent": {"S 3p": 98, "the rest": 2}, "shares_of_the_lowest_empty_state_percent": {"Y 4d": 46, "Ga 4s": 31, "S 3p": 6, "the rest": 17}}, "structure": {"cell": {"a": 7.557, "b": 7.541, "c": 10.639}, "sites": [["Y", "4c", 0.25, 0.25, 0.25], ["Mg", "4a", 0, 0, 0], ["Ga", "4e", 0, 0.25, 0.6199], ["S", "8h", 0, 0.0055, 0.7533], ["S", "8i", 0.2413, 0.25, 0.9958]], "relaxed_in": "r²SCAN", "starting_structure": "a calculated one from the Alexandria database"}, "ground_state": {"method": "r²SCAN", "program": "our DFT code", "energy_above_hull_meV_per_atom": 70, "magnetic_order": "none"}, "notes_on_the_results": {"notes": ["Part of Y 4d lies far down, among the s bands, which pull its lower mark down to −11.8 eV, and can pull its centre too, which comes out at −3.45 eV, so neither is given as a value.", "Part of Ga 4p lies far down, among the s bands, which pull its lower mark down to −11.9 eV, and can pull its centre too, which comes out at −6.03 eV, so neither is given as a value.", "The remaining notes are on the crystal's structure and ground state.", "At its size, the gap in r²SCAN is typically 20 to 40% too narrow, by our tests, and can be under half the real one."]}, "run_times": {"this_property": ["Our DFT code, r²SCAN single point with density of states (14 atoms, 6×6×6 k-mesh, 11×11×11 k-mesh for the density of states): 33 s on 16 vCPUs (AMD EPYC)."]}}